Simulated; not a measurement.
{"formula": "ZrCo2SiB", "space_group": "I4mm", "property": "plasma frequency and Fermi velocity", "method": {"name": "r²SCAN", "program": "The DFT code and BoltzTraP2 26.3.1", "known_error": "In our tests on 28 metals, its plasma frequencies missed the measured ones by 13% in the median and were mostly too high, most of all in the magnets Fe and FeSn, at 1.7 and 2.6 times the measured."}, "notes": ["BoltzTraP2 interpolated the bands from 330 irreducible k-points. The sums over the Fermi surface are at 300 K, without spin–orbit coupling. The plasma frequency is Drude's, unscreened. All electrons are taken to have one mean free path λ, which isn't calculated. Correlations that make electrons heavier are left out.", "The remaining notes are on the crystal's structure and ground state.", "r²SCAN puts the magnetic metals Cr, Fe and Co too low in energy beside many of their compounds, so one that has been made can seem unstable, most of all where that element is among its competing phases."], "values": {"plasma_frequency_eV": 4.38, "rms_fermi_velocity_1e5_m_per_s": 4.12, "resistivity_times_mean_free_path_1e-16_ohm_m2": 12.3, "lowest_plasma_frequency_eV": 3.65, "highest_plasma_frequency_eV": 5.56, "resistivity_times_mean_free_path_along_best_axis_1e-16_ohm_m2": 8.77, "resistivity_times_mean_free_path_along_worst_axis_1e-16_ohm_m2": 15.4}, "structure": {"cell": {"a": 3.603, "c": 9.01}, "sites": [["Zr", "2a", 0, 0, 0], ["Co", "4b", 0, 0.5, 0.2314], ["Si", "2a", 0, 0, 0.3759], ["B", "2a", 0, 0, 0.6174]], "relaxed_in": "r²SCAN", "starting_structure": "a calculated one from the Open Quantum Materials Database"}, "ground_state": {"method": "r²SCAN", "program": "dft", "energy_above_hull_meV_per_atom": 47, "magnetic_order": "none"}, "notes_on_the_results": {"notes": ["The plasma frequency is 3.65 eV in the ab plane and 5.56 along c, with a root mean square of 4.38. On their own k-mesh, these sums have 0.51 states per eV and atom at the Fermi level.", "The resistivity times λ is 15.4 × 10⁻¹⁶ Ω m² in the ab plane and 8.77 along c, with a harmonic mean of 12.3."]}, "run_times": {"this_property": ["r²SCAN single point with band energies, 3 runs (5 atoms, 864 k-points): from 11 s (bands at 117 k-points) to 18 s (bands at 320 k-points) on 4 vCPUs (AMD EPYC), summing to 46 s.", "BoltzTraP2, band interpolation and Boltzmann transport, 2 runs (5 atoms, 5 bands): 6 s (117 irreducible k-points) and 7 s (330 irreducible k-points) on 4 vCPUs (AMD EPYC).", "Together these used 3.9 vCPU-minutes."]}}